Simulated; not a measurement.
{"formula": "Cs6AuH4", "space_group": "Cmcm", "property": "orbital make-up of the electronic states", "method": {"name": "r²SCAN+rVV10, with Löwdin's projections of the states", "program": "our DFT code", "known_error": "In our tests on 61 crystals, our DFT code and VASP agreed within 0.05 eV on a centre and 1 point on a share nine times in ten, but another choice of orbitals often changes a share by 10 to 60% of itself, and typically moves a centre by 0.1 eV, or by 0.3 for an early metal's d and 0.7 for a metal's p."}, "notes": ["Our DFT code projects the states on free atoms' orbitals, made orthogonal by Löwdin's method, and our own script averages over energy, so counts and shares are approximate.", "A shell's centre is the mean energy of the middle 80% of its filled states, over all its element's atoms, and its marks are the means around their 10% and 90% points. Its count includes its share of the bonds, so a formally empty shell has one too.", "Energies are from the Fermi level, and states are counted down to −12 eV, or −17 for Cs 5p. A shell may have gaps between its marks, so its centre is a mean and needn't be a level. Weight in a distant band can pull a mark far out, and the centre too.", "Densities of states are of both spins, and are converged to about 5%, except beside narrow peaks and in dips. Those at the Fermi level are averaged over about 0.1 eV, so beside a steep edge they take in its tail.", "The empty d shell of Cs isn't projected on, though those of Ca, Sr and Ba are. So the other atoms' figures take in part of that weight, and can read up to about a fifth higher than they would beside one of those three.", "These states are calculated without spin–orbit coupling, which would split Au 5d and Cs 5p."], "caution": "Some of these results are doubtful; see the notes after them.", "structure": {"cell": {"a": 4.599, "b": 14.777, "c": 22.771}, "sites": [["Cs", "4a", 0, 0, 0], ["Cs", "4c", 0, 0.161, 0.25], ["Cs", "8f", 0, 0.2683, 0.5853], ["Cs", "8f", 0, 0.4604, 0.1535], ["Au", "4c", 0, 0.8448, 0.25], ["H", "8f", 0, 0.0952, 0.1208], ["H", "8f", 0, 0.3623, 0.0373]], "relaxed_in": "r²SCAN+rVV10", "starting_structure": "a calculated one from the Alexandria database"}, "values": {"filled_shells": {"Cs 5p": {"electrons_per_atom": 6.0, "centre_eV": -10.93, "lower_mark_eV": -11.4, "upper_mark_eV": -10.6}, "Au 5d": {"electrons_per_atom": 9.9, "centre_eV": -4.48, "lower_mark_eV": -4.5, "upper_mark_eV": -4.4}, "H 1s": {"electrons_per_atom": 1.6, "centre_eV": -3.1, "lower_mark_eV": -3.7, "upper_mark_eV": -2.8}}, "states_at_the_fermi_level_per_eV_per_atom": 0.39, "mean_states_per_eV_per_atom_in_ranges_from_the_fermi_level": {"−1.5 to 0 eV": 0.061, "−0.3 to 0 eV": 0.27, "0 to 0.3 eV": 0.51, "0 to 1.5 eV": 0.63}, "shares_at_the_fermi_level_percent": {"H 1s": 4, "the rest": 96}, "states_at_the_fermi_level_per_eV_per_atom_of_its_element": {"Au 5d": 0.005, "H 1s": 0.039}}, "ground_state": {"method": "r²SCAN+rVV10", "program": "our DFT code", "energy_above_hull_meV_per_atom": 44, "magnetic_order": "none"}, "notes_on_the_results": {"notes": ["Within 1.5 eV of the Fermi level the density of states, per eV and atom and averaged over about 0.1 eV, is highest (1.09) at +1.20 eV. Unaveraged, it is under 0.002, as in a gap or a very light band, from about −2.68 to −0.43 eV.", "The rest of the states lies in shells that aren't named, such as most elements' outer s, or in no orbital, as between the atoms. At the Fermi level it is so large that the named shells are a poor description. Most metals' empty p shells aren't projected on, so their neighbours' counts and shares take in part of that weight.", "The remaining notes are on the crystal's structure and ground state.", "The ground state's Fermi level lies about 0.4 eV above a gap of about 2.3 eV, with 2 electrons between them for every 22 atoms."]}, "run_times": {"this_property": ["Our DFT code, r²SCAN+rVV10 single point with density of states (22 atoms, 192 k-points, 675-point k-mesh for the density of states): 3.5 min on 16 vCPUs (Intel Xeon)."]}}